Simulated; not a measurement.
{"formula": "LaIrPdSn2", "space_group": "P4/nmm", "property": "optical response and colour of a metal", "method": {"name": "r²SCAN", "program": "dft", "known_error": "In our tests on 21 metals, its reflectance near 633 nm missed the measured one by 4 percentage points in the median, but by 19 to 28 in copper, TiN and AuAl₂, and in an earlier test by 38 in VN."}, "notes": ["The spectrum is that of independent particles, without local fields or spin–orbit coupling. The free electrons' damping isn't calculated, but taken as 0.1 eV. The transitions between bands are smeared by 0.1 eV, and their lifetimes, which would smooth peaks and dips, are left out.", "A reflectance is a flat surface's at normal incidence, and the colour is that of its mirror reflection in daylight. They and ε are means over polarisations. The film is free-standing and has that mean ε, and the sunlight is AM1.5G. The sphere is far smaller than the wavelength, and a value for a range is a mean over photon energy.", "r²SCAN misplaces the f levels of La, so the transitions from or to them are unreliable.", "The lowest plasmon is taken as the first energy at which ε₁ rises through zero with an ε₂ under 2, or under 5 if that zero is sharp. The strongest peak of energy loss can lie far higher. Over 8 eV ε₁ often grazes zero, so the plasmon can be many eV wide, and another zero could have counted. Its energy hasn't been tested against measurement."], "caution": "The crystal's structure or ground state is in some doubt; see the notes after the results.", "structure": {"origin_choice": 2, "cell": {"a": 4.465, "c": 11.129}, "sites": [["La", "2c", 0.25, 0.25, 0.2395], ["Ir", "2a", 0.75, 0.25, 0], ["Pd", "2c", 0.25, 0.25, 0.6372], ["Sn", "2b", 0.75, 0.25, 0.5], ["Sn", "2c", 0.25, 0.25, 0.8721]], "relaxed_in": "r²SCAN", "starting_structure": "a calculated one from the Open Quantum Materials Database"}, "values": {"unscreened_plasma_energy_of_free_electrons_eV": 4.22, "least_unscreened_plasma_energy_over_polarisations_eV": 3.81, "polarisation_of_plasmon_and_onset": "across c", "lowest_plasmon_eV": 12.63, "interband_onset_eV": null, "reflectance_percent": {"450 nm": 45, "550 nm": 50, "633 nm": 50, "650 nm": 51}, "permittivity_at_633_nm": {"ε1": -0.99, "ε2": 15}, "interband_ε2": {"0.5 eV": 33, "0.75 eV": 24, "1 eV": 21, "1.25 eV": 20, "1.5 eV": 25, "2 eV": 15, "3 eV": 10, "5 eV": 9.4}, "plasmonic_quality_−ε1/ε2_at_633_nm": 0.07, "colour_CIELAB": {"L*": 75, "a*": -1, "b*": 5, "C*": 5}, "sunlight_absorbed_by_an_opaque_piece_percent": 46, "daylight_through_a_10_nm_film_percent": 30, "width_of_hyperbolic_range_eV": 0.0, "absorption_of_a_small_sphere_in_water_um2_per_um3": {"400 to 700 nm": 18, "700 to 1350 nm": 6.5}, "mean_interband_ε2_from_800_to_2500_nm": 23}, "ground_state": {"method": "r²SCAN", "program": "dft", "energy_above_hull_meV_per_atom": 29, "magnetic_order": "none"}, "notes_on_the_results": {"notes": ["The free electrons' plasma energy is 4.22 eV (4.4 across c and 3.8 along c). The plasmon is given for light polarised across c, where the crystal conducts best. That polarisation's ε₁ first rises through zero at 0.97 eV, but with an ε₂ of 24 that is too damped to count as a plasmon. The lowest zero that is sharp, or has little loss, is the plasmon at 12.63 eV.", "For light polarised across c, the ε₂ of the transitions between bands is already over 1 at 0.3 eV, the lowest energy that is looked at, so no onset is given. A clear window, in which it stays under 1 just above the plasmon, is looked for only where the plasmon lies under 5 eV.", "At 633 nm, by axis, ε is −3.5 + 18i across c and 4.1 + 10i along c. Depending on the polarisation, it reflects 56% across c and 38% along c, a contrast of 18 points.", "The absorption of a small sphere of it in water has no strong, clear peak between 0.5 and 5 eV, but rises to 48 μm² per μm³ by 5 eV. The sphere's plasmon needs ε₁ near −3.5 and a small ε₂.", "From 1.72 eV to 3.66 eV, ε₁ is negative for one polarisation and positive for another, and that is the widest of several such stretches. But to count as hyperbolic it has to be larger in size than ε₂ in both, and no such range is 0.05 eV wide. Within that stretch it comes nearest at 1.86 eV, where ε is −5.4 + 20i across c and 2.7 + 9.8i along c.", "The remaining notes are on the crystal's structure and ground state.", "The crystal lies 29 meV per atom above another structure of this formula, one from OQMD in space group P2_1/m."]}, "run_times": {"this_property": ["r²SCAN single point with independent-particle optics (10 atoms, 256 k-points, 128-point k-mesh for the optics, 183 bands, k·p interpolation between the k-points): 3.6 min on 4 vCPUs (Intel Xeon)."]}}